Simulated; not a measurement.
{"formula": "BaSb2F12", "space_group": "P-1", "property": "vacancy", "of": {"defect": "Sb vacancy", "charge": 0}, "method": {"name": "r²SCAN+rVV10 supercell, relaxed in a fixed cell", "program": "dft", "known_error": "In 25 pure metals the vacancy's energy was 0.3 eV from the measured one on average and up to 1.1 eV off, and five vacancies other than O's in compounds with a gap were 0.2 to 1.1 eV too low; no alloy or metallic compound was checked, and of magnetic compounds only two oxides, whose O vacancies were 0.3 and 0.9 eV too high."}, "notes": ["It is in a supercell of 75 atoms that repeats every 10.5 Å.", "In the compound the chemical potential of Sb is at most its element's, and wherever it is lower, the vacancy costs less by as much.", "Only the neutral defect was calculated, though in a crystal with a gap a charged one may cost less.", "The values leave out spin–orbit coupling.", "The remaining notes are on the crystal's structure and ground state.", "The gap of a halide in r²SCAN+rVV10 is typically 25 to 35% too narrow, by our tests."], "caution": "Some of these results are doubtful; see the notes after them.", "structure": {"cell": {"a": 4.916, "b": 4.924, "c": 8.864, "alpha": 101.96, "beta": 91.98, "gamma": 96.94}, "sites": [["Ba", "1a", 0, 0, 0], ["Sb", "2i", 0.4023, 0.3105, 0.7181], ["F", "2i", 0.1253, 0.4637, 0.8501], ["F", "2i", 0.1724, 0.9657, 0.7027], ["F", "2i", 0.2405, 0.4017, 0.547], ["F", "2i", 0.3116, 0.8524, 0.3812], ["F", "2i", 0.3781, 0.336, 0.2176], ["F", "2i", 0.4593, 0.7797, 0.092]], "relaxed_in": "r²SCAN+rVV10", "starting_structure": "a calculated one from the Materials Project"}, "values": {"formation_energy_with_its_atom_put_in_its_element_eV": 16.38, "the_same_with_no_atom_moved_eV": 19.28, "element_as": "rhombohedral Sb (space group R-3m)", "change_of_net_moment_muB": 1.0}, "ground_state": {"method": "r²SCAN+rVV10", "program": "dft", "energy_above_hull_meV_per_atom": 0, "magnetic_order": "none"}, "notes_on_the_results": {"notes": ["Those differ slightly, which adds to the error of any difference between the runs, and can by itself fail a check.", "Relaxing moves the nearest atoms: 6 F by between 0.89 Å inwards and 0.22 Å outwards. That counts only the distance from the site, and the whole move is up to 2.38 Å. The distances that shorten by 0.4 Å or more, to under 3.6 Å, are 1 Ba–F from 4.12 to 2.80 Å, 1 Ba–F from 4.74 to 3.00 Å, 1 F–F from 2.78 to 1.40 Å, 1 F–F from 2.65 to 1.41 Å, 1 F–F from 2.57 to 2.03 Å, 1 F–F from 2.98 to 2.21 Å and 16 more, which may include new bonds.", "The crystal's gap in r²SCAN+rVV10 is 5.88 eV, and the vacancy leaves 8.0 electrons in it, about 0.8 eV above the valence band (from 0.4 to 1.1 eV in this cell), and 1.0 empty states in it, about 2.9 eV above the valence band, and 2.0 empty states in it, about 4.7 eV above the valence band. Further empty levels lie down to about 0.2 eV under the conduction band, and further filled levels lie up to about 0.2 eV above the valence band.", "Many real oxides, nitrides and halides trap a hole on one or two anions beside a cation's vacancy, and a functional without exact exchange tends to spread it. So such a vacancy's empty levels may lie much deeper in the gap, and nothing here shows that it is a shallow acceptor.", "A learned potential (PET-OMat) gave DFT its first guess. It also pushed the atoms around this vacancy to look for other minima, and the lowest that it reached in that way led DFT to a higher form. Ten further starting structures for DFT had a new bond or two between the vacancy's anions, or one anion moved into the empty site. One of the first kind gave the lowest form, though those anions moved apart again. Also relaxed: the same site from a starting structure with bonded anions, 0.03 eV higher (its largest move is F's 2.34 Å, its shortest new contact is F–F at 1.40 Å and its highest filled level lies about 0.9 eV above the valence band); the same site from the undistorted crystal, 0.10 eV higher (its largest move is F's 2.66 Å, its shortest new contact is F–F at 1.40 Å and its highest filled level lies about 0.8 eV above the valence band); the same site from a pushed guess, 0.29 eV higher (its largest move is F's 0.85 Å, its shortest new contact is F–F at 1.39 Å and its highest filled level lies about 1.2 eV above the valence band); the same site from a starting structure with bonded anions, 0.49 eV higher; the same site from a starting structure with an anion in the empty site, 0.60 eV higher; the same site from a starting structure with an anion in the empty site, 0.83 eV higher; the same site from a starting structure with an anion in the empty site, 1.17 eV higher; the same site from a starting structure with an anion in the empty site, 1.26 eV higher.", "The remaining notes are on the crystal's structure and ground state.", "The crystal's relaxation began in space group P1 with 15 atoms in the primitive cell, and ended within 0.03 Å of the higher symmetry of space group P-1."]}, "run_times": {"this_property": ["The learned potential PET-OMat, relaxations of a supercell with a vacancy (74 atoms, 1 defect position): 2.3 min on 16 vCPUs (AMD EPYC).", "r²SCAN+rVV10 relaxation in a fixed cell, 24 runs (8 k-points): from 30 s (75 atoms, 5 steps) to 5.3 min (74 atoms, spin-polarised, 32 steps) on 16 vCPUs (AMD EPYC), summing to 48 min.", "r²SCAN+rVV10 single point, 22 runs: from 6 s (15 atoms, 90 k-points) to 1.7 min (74 atoms, 8 k-points, spin-polarised) on 16 vCPUs (AMD EPYC), summing to 18 min.", "r²SCAN+rVV10 single point (15 atoms, 40 k-points): 28 s on 4 vCPUs (Intel Xeon).", "r²SCAN+rVV10 relaxation in a fixed cell (74 atoms, 8 k-points, spin-polarised, 26 steps): 42 min on 16 vCPUs (AMD EPYC).", "r²SCAN+rVV10 single point, 3 runs (74 atoms, 8 k-points, spin-polarised): 4.2 to 5.4 min each on 16 vCPUs (AMD EPYC), summing to 14 min.", "Together these used 33 vCPU-hours.", "Its runs, timed or not, include those on the perfect crystal, but not any shared ones behind its element's energy."]}}